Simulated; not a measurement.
{"formula": "Cr(C3H6O)2(SCN)2", "space_group": "P-1", "property": "magnetic ground state among collinear orders", "method": {"name": "r²SCAN+rVV10", "program": "dft", "known_error": "On insulators without a U in our tests, it told rightly whether a magnet has a net moment or is an antiferromagnet in 124 of 135, missed measured ordered moments by 0.4 μB on average, and gave an order to 9 of 22 that really have none. Its competing phases and elements may have used one too. Put on one zero, their energies agreed within 0.13 meV per atom in nine of ten, but about one magnetic run in fifty ended in another state."}, "notes": ["The moments are spins alone, and a site's is that within a sphere whose radius is about 0.4 of its atom's shortest bond.", "Without a U, the gap in r²SCAN+rVV10 of a compound with moments on an open d shell can be several times too narrow."], "caution": "Some of these results are doubtful; see the notes after them.", "values": {"magnetic_order": "antiferromagnetic", "kind_of_order_is_decided_in_this_method": true, "net_moment_μB_per_formula_unit": 0.0, "site_moments_μB": {"N": [0.04, -0.04], "Cr": [2.91, -2.91]}, "list_of_orders": [{"order": "spins opposed in all of the Cr–Cr pairs at 5.67 Å, none at 7.60 Å and all at 7.70 Å", "energy_meV_per_magnetic_atom": -38}, {"order": "spins opposed in all of the Cr–Cr pairs at 5.67 Å, all at 7.60 Å and none at 7.70 Å", "energy_meV_per_magnetic_atom": -38}, {"order": "the ground state's order (spins opposed in all of the Cr–Cr pairs at 5.67 Å, none at 7.60 Å and none at 7.70 Å)", "energy_meV_per_magnetic_atom": -38}, {"order": "spins opposed in all of the Cr–Cr pairs at 5.67 Å, all at 7.60 Å and all at 7.70 Å", "energy_meV_per_magnetic_atom": -37}, {"order": "parallel spins", "energy_meV_per_magnetic_atom": 0}]}, "structure": {"cell": {"a": 5.668, "b": 7.584, "c": 7.703, "alpha": 108.22, "beta": 99.58, "gamma": 99.09}, "sites": [["N", "2i", 0.2231, 0.8438, 0.8849], ["H", "2i", 0.0457, 0.7885, 0.5381], ["H", "2i", 0.1009, 0.5748, 0.3979], ["H", "2i", 0.1878, 0.3624, 0.6604], ["H", "2i", 0.3952, 0.6743, 0.1768], ["H", "2i", 0.463, 0.9256, 0.2437], ["H", "2i", 0.4827, 0.8093, 0.4163], ["Cr", "1a", 0, 0, 0], ["C", "2i", -0.0098, 0.3099, 0.6072], ["C", "2i", 0.1182, 0.7961, 0.2814], ["C", "2i", 0.3823, 0.8071, 0.2814], ["C", "2i", 0.3845, 0.7791, 0.8318], ["O", "2i", 0.0139, 0.1295, 0.8056], ["S", "2i", 0.3899, 0.3033, 0.2406]], "relaxed_in": "r²SCAN+rVV10", "starting_structure": "a measured one from the Crystallography Open Database"}, "ground_state": {"method": "r²SCAN+rVV10", "program": "dft", "energy_above_hull_meV_per_atom": 218}, "notes_on_the_results": {"notes": ["By their coarse meshes of k-points, the list's energies can be several meV off.", "Its volume ends 6% smaller than in the measured structure from which it began. The calculation leaves out thermal and zero-point expansion.", "Spins are opposed in all of the Cr–Cr pairs at 5.67 Å and in none at 7.58 Å. The spins form alternating (100) layers, 5.4 Å apart.", "This is the lowest state found from nine collinear starts. The list's distances and energies, per Cr, are from rougher runs with fewer k-points, on the structure relaxed from parallel spins. With the two compared states relaxed and with the full k-points, this state lies 41 meV per Cr below parallel spins. The list leaves out further states, from −0.5 up."]}}